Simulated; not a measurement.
{"formula": "BaLaIn", "space_group": "P4/nmm", "property": "optical response and colour of a metal", "method": {"name": "r²SCAN", "program": "dft", "known_error": "In our tests on 21 metals, its reflectance near 633 nm missed the measured one by 4 percentage points in the median, but by 19 to 28 in copper, TiN and AuAl₂, and in an earlier test by 38 in VN."}, "notes": ["The spectrum is that of independent particles, without local fields or spin–orbit coupling. The free electrons' damping isn't calculated, but taken as 0.1 eV. The transitions between bands are smeared by 0.1 eV, and their lifetimes, which would smooth peaks and dips, are left out.", "A reflectance is a flat surface's at normal incidence, and the colour is that of its mirror reflection in daylight. They and ε are means over polarisations. The film is free-standing and has that mean ε, and the sunlight is AM1.5G. The sphere is far smaller than the wavelength, and a value for a range is a mean over photon energy. The dip is the lowest clear local minimum from 390 to 750 nm, and its place is only rough.", "These are the figures of the magnetic order that is given, and can change much with that order. The plasma energy and colour can be far off if the moments are false. r²SCAN misplaces the f levels of La, so the transitions from or to them are unreliable.", "The lowest plasmon is taken as the first energy at which ε₁ rises through zero with an ε₂ under 2, or under 5 if that zero is sharp. The strongest peak of energy loss can lie far higher. Over 8 eV ε₁ often grazes zero, so the plasmon can be many eV wide, and another zero could have counted. Its energy hasn't been tested against measurement."], "caution": "The crystal's structure or ground state is in some doubt; see the notes after the results.", "structure": {"origin_choice": 2, "cell": {"a": 5.358, "c": 8.618}, "sites": [["Ba", "2c", 0.25, 0.25, 0.3641], ["La", "2a", 0.75, 0.25, 0], ["In", "2c", 0.25, 0.25, 0.7708]], "relaxed_in": "r²SCAN", "starting_structure": "a calculated one from the Alexandria database"}, "values": {"unscreened_plasma_energy_of_free_electrons_eV": 2.13, "least_unscreened_plasma_energy_over_polarisations_eV": 1.07, "polarisation_of_plasmon_and_onset": "across c", "lowest_plasmon_eV": 9.1, "interband_onset_eV": null, "reflectance_percent": {"450 nm": 56, "550 nm": 52, "633 nm": 50, "650 nm": 50}, "permittivity_at_633_nm": {"ε1": 0.28, "ε2": 15}, "dip_in_reflectance": {"wavelength_nm": 580, "reflectance_percent": 49}, "interband_ε2": {"0.5 eV": 25, "0.75 eV": 24, "1 eV": 28, "1.25 eV": 26, "1.5 eV": 20, "2 eV": 15, "3 eV": 6.0, "5 eV": 5.4}, "colour_CIELAB": {"L*": 78, "a*": -3, "b*": -3, "C*": 5}, "sunlight_absorbed_by_an_opaque_piece_percent": 47, "daylight_through_a_10_nm_film_percent": 27, "width_of_hyperbolic_range_eV": 0.0, "absorption_of_a_small_sphere_in_water_um2_per_um3": {"400 to 700 nm": 24, "700 to 1350 nm": 6.0}, "mean_interband_ε2_from_800_to_2500_nm": 25}, "ground_state": {"method": "r²SCAN", "program": "dft", "energy_above_hull_meV_per_atom": 21, "magnetic_order": "ferromagnetic", "kind_of_order_is_decided_in_this_method": false}, "notes_on_the_results": {"notes": ["The free electrons' plasma energy is 2.13 eV (2.5 across c and 1.1 along c). The plasmon is given for light polarised across c, where the crystal conducts best. That polarisation's ε₁ first rises through zero at 0.58 eV, but with an ε₂ of 26 that is too damped to count as a plasmon. The lowest zero that is sharp, or has little loss, is the plasmon at 9.10 eV. By axis, the lowest plasmons are: none under 8 eV (a zero at 0.58 eV is too damped) across c and 4.40 eV (a zero at 0.10 eV is too damped) along c.", "Up to 8 eV, the mean ε₂ of the transitions between bands has local peaks of 30 at 1.1 eV, 7.8 at 3.5 eV and 5.4 at 5.1 eV. For light polarised across c, the ε₂ of the transitions between bands is already over 1 at 0.3 eV, the lowest energy that is looked at, so no onset is given. A clear window, in which it stays under 1 just above the plasmon, is looked for only where the plasmon lies under 5 eV.", "At 633 nm, by axis, ε is 3.1 + 16i across c and −5.4 + 14i along c. Depending on the polarisation, it reflects 47% across c and 57% along c, a contrast of 10 points.", "Between 0.5 and 5 eV, a small sphere of it in water absorbs with its most prominent peak at 4.12 eV, where its cross-section for each volume is 120 μm² per μm³ and ε is −1.8 + 2.5i for the polarisation that absorbs most. The sphere's plasmon needs ε₁ near −3.5 and a small ε₂.", "From 1.35 eV to 2.22 eV, ε₁ is negative for one polarisation and positive for another, and that is the widest of several such stretches. But to count as hyperbolic it has to be larger in size than ε₂ in both, and no such range is 0.05 eV wide. Within that stretch it comes nearest at 1.56 eV, where ε is 4.4 + 17i across c and −8.3 + 26i along c.", "The remaining notes are on the crystal's structure and ground state.", "The magnetic order is undecided, since the lowest states are too close to rank with confidence. DFT often gives a metal weak moments that the real one lacks, so this one's may not be real."]}, "run_times": {"this_property": ["r²SCAN single point with independent-particle optics (6 atoms, 384 k-points, 192-point k-mesh for the optics, 134 bands, k·p interpolation between the k-points, spin-polarised): 2.6 min on 4 vCPUs (AMD EPYC)."]}}